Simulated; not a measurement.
{"reaction": "Hf(iPr)(OMe)3 → HfH(OMe)3 + propene", "what": "β-Hydride elimination from iPr in isopropyltrimethoxohafnium, in the gas", "ligands": {"iPr": "isopropyl", "OMe": "methoxo"}, "about": "Each species is calculated as one uncharged molecule in vacuum, in its lowest form found, whatever its form in a real solid, liquid or vapour. Molecules are chosen to fill series, and some have never been made.", "series": ["β-Hydride elimination from iPr in M(iPr)(OMe)3, in the gas", "β-Hydride elimination from X in Hf(OMe)3X, in the gas", "β-Hydride elimination from iPr in Hf(iPr)Z3, in the gas"], "method": {"program": "Our DFT code, in Gaussian basis sets, with all electrons and scalar relativity (X2C).", "structures": "Shapes, conformers and spins were searched with the learned potential OrbMol-v2. The lowest few of each spin were then relaxed in PBE0-D3(BJ), which also gave the harmonic vibrations. That used x2c-TZVPPall on C and H, and the energies' basis on other atoms.", "energies": "Single points on those structures, each with a search for lower electronic states, in x2c-TZVPPall (quadruple zeta from K on) with added diffuse functions, and with no counterpoise correction. Open shells are unrestricted, and so is a singlet where that lowers it. Each species has the spin that is lowest in ωB97M-V, which is the main method. ωB97M(2) is a double hybrid.", "CCSD(T)": "On restricted Hartree–Fock orbitals, in x2c-TZVPPall, plus MP2's change on going to x2c-QZVPPall with added diffuse functions. Hf to Hg instead have cc-pwCVTZ-PP and cc-pwCVQZ-PP, with core potentials. The valence is correlated, with any shells just under it, and the rest is frozen. It isn't extrapolated to a complete basis.", "ωB97M-V in PySCF": "A repeat in a second code, PySCF, on the same structures, in def2-TZVPPD, which has core potentials beyond Kr and otherwise no relativity.", "thermal_terms": "An ideal gas at 1 bar, of rigid rotors with PBE0-D3(BJ)'s unscaled harmonic vibrations. The entropy of modes under about 100 cm⁻¹ is damped by Grimme's formula. Only one conformer counts, so entropies and free energies of floppy molecules are rough. All the methods share these terms, and the spin–orbit shift.", "charges_and_bond_orders": "Intrinsic charges and spin populations come from our DFT code's own form of intrinsic atomic orbitals, and bond orders are Wiberg–Mayer indices in similar orbitals.", "spin_orbit_coupling": "Its shift is that of self-consistent two-component PBE0, in a triple-zeta basis with spin–orbit core potentials on heavy atoms. A light degenerate radical has its first-order lowering instead, and a free F, Cl or Br atom has its hydride's shift plus that lowering (an atom's from our DFT code's built-in PBE atom)."}, "check_against_measurements": "This kind of step is unchecked, as the check had no such case. On 16 measured enthalpies of reductive elimination (of H2, CH4, SiH4 or a halogen, mostly from groups 13 and 14), ωB97M-V is off by a mean of 11 kJ/mol (3.7%), and passes the marks that were set beforehand.", "check_of_the_search": "Of 139 random reactions that were searched again, with 2.5 times the effort and other random starts, 0 of 263 species and 2 of 32 saddles came out over 4 kJ/mol lower. The largest fall in a barrier was 41 kJ/mol (13%). The reaction enthalpies moved by a mean of 0.1 kJ/mol (0.04%). That leaves out 1 whose repeat hadn't ended.", "products_less_reactants": {"enthalpy_at_298_K_kJ_per_mol": {"ωB97M-V": 96.9, "PBE0-D3(BJ)": 110.1, "r²SCAN-D4": 104.9, "ωB97M(2)": 101.5, "CCSD(T)": 97.9, "ωB97M-V in PySCF": 96.8}, "agreement": "The 6 values agree on its sign. They span 13 kJ/mol, or 14% of ωB97M-V's.", "its_parts_kJ_per_mol": {"ωB97M-V electronic energy": 112.1, "spin–orbit shift": 0.1, "PBE0-D3(BJ) zero-point energy": -14.6, "heating to 298 K": -0.7}, "PBE0-D3(BJ)_entropy_at_298_K_J_per_mol_K": 158, "ωB97M-V_Gibbs_energy_at_1_bar_kJ_per_mol": {"298 K": 50, "500 K": 15, "700 K": -19}, "D3(BJ)_dispersion's_part_of_PBE0's_value_kJ_per_mol": 14.3}, "barrier": {"path": "One step, in the reactant's spin, in which a hydrogen moves from the ligand's β carbon to the centre, through a four-membered ring. No other mechanism was searched, and one may be faster.", "search": "It's the lowest found in 40 tries with the learned potential OrbMol-v2, refined in PBE0-D3(BJ). Only the potential's own saddle, which lies close by, was followed downhill to both sides.", "check_against_measurements": "This reaction counts as unchecked, as the check had too few cases like it. A check on 9 measured activation energies (of β-hydride elimination from alkyls of B, Al and Ga, and of the decay of SiH4, Si2H6 and GeH4) missed its marks, as only 5 gave a saddle in PBE0. With ωB97M-V added for such saddles, 9 of the same cases give one, and ωB97M-V is off by a mean of 10 kJ/mol (6.3%), and most on Si2H6, whose saddle lies under its products. Its changes between like molecules are 83% off, and too few are clear for a verdict.", "from_the_separate_reactants_to_the_saddle_without_tunnelling": {"enthalpy_at_298_K_kJ_per_mol": {"ωB97M-V": 146.0, "PBE0-D3(BJ)": 144.4, "r²SCAN-D4": 135.7, "ωB97M(2)": 148.4, "CCSD(T)": 149.0, "ωB97M-V in PySCF": 145.5}, "agreement": "The 6 values agree on its sign. They span 13 kJ/mol, or 9% of ωB97M-V's.", "its_parts_kJ_per_mol": {"ωB97M-V electronic energy": 159.2, "spin–orbit shift": 0.1, "PBE0-D3(BJ) zero-point energy": -10.6, "heating to 298 K": -2.7}, "PBE0-D3(BJ)_entropy_at_298_K_J_per_mol_K": -16, "ωB97M-V_Gibbs_energy_at_1_bar_kJ_per_mol": {"298 K": 151, "500 K": 153, "700 K": 155}, "D3(BJ)_dispersion's_part_of_PBE0's_value_kJ_per_mol": -3.1}, "saddle_in_PBE0-D3(BJ)": {"imaginary_wavenumber_cm⁻¹": 404, "breaking": [{"bond": "C–H", "length_Å": 1.717, "order": 0.3}, {"bond": "Hf–C", "length_Å": 2.496, "order": 0.32}], "forming": [{"bond": "Hf–H", "length_Å": 1.905, "order": 0.48}], "moving_hydrogen's_intrinsic_charge_e": -0.22, "centre's_intrinsic_charge_e": 1.44, "atoms_Å": "Hf 0.000 0.000 0.000; C 2.258 1.973 1.170; C 1.620 0.741 1.748; C 0.453 0.751 2.476; H 3.110 2.288 1.782; H 1.551 2.803 1.131; H 2.637 1.816 0.156; H 2.245 -0.145 1.816; H 0.231 -0.046 3.175; H -0.054 1.684 2.692; H -0.957 0.262 1.626; C -2.744 -1.671 -0.510; O -1.501 -1.066 -0.561; H -3.441 -1.187 -1.203; H -2.671 -2.728 -0.791; H -3.173 -1.614 0.497; C 2.729 -1.717 -0.552; O 1.484 -1.120 -0.555; H 3.315 -1.437 0.335; H 3.306 -1.422 -1.436; H 2.638 -2.810 -0.560; C -0.058 2.699 -1.845; O -0.104 1.670 -0.917; H -0.068 2.307 -2.867; H -0.920 3.362 -1.725; H 0.853 3.295 -1.718"}}, "rates": {"method": "Transition-state theory for this one path, with no tunnelling or recrossing. It's capped where the step or its reverse would outrun the collisions of hard spheres 5 Å across. It's the forward rate alone, in the high-pressure limit, so a small molecule at a reactor's pressure can be far slower, and a surface far faster. The rates aren't checked against measurements, and an error of 10 kJ/mol changes one 8-fold at 300 °C. The methods share their entropies, whose error can be tenfold too, and isn't in the spread.", "200 °C": {"log10_of_the_rate_per_s": {"ωB97M-V": -3.9, "PBE0-D3(BJ)": -3.7, "r²SCAN-D4": -2.7, "ωB97M(2)": -4.1, "CCSD(T)": -4.2}, "spread_across_methods_in_powers_of_ten": 1.5, "in_ωB97M-V": {"set_by": "the saddle", "ΔH_kJ_per_mol": 145, "log10_of_the_prefactor_of_exp(−ΔH/RT)_per_s": 12.2}}, "300 °C": {"log10_of_the_rate_per_s": {"ωB97M-V": -1.0, "PBE0-D3(BJ)": -0.8, "r²SCAN-D4": 0.0, "ωB97M(2)": -1.2, "CCSD(T)": -1.2}, "spread_across_methods_in_powers_of_ten": 1.2, "in_ωB97M-V": {"set_by": "the saddle", "ΔH_kJ_per_mol": 145, "log10_of_the_prefactor_of_exp(−ΔH/RT)_per_s": 12.3}}, "400 °C": {"log10_of_the_rate_per_s": {"ωB97M-V": 1.1, "PBE0-D3(BJ)": 1.2, "r²SCAN-D4": 1.9, "ωB97M(2)": 0.9, "CCSD(T)": 0.9}, "spread_across_methods_in_powers_of_ten": 1.0, "in_ωB97M-V": {"set_by": "the saddle", "ΔH_kJ_per_mol": 145, "log10_of_the_prefactor_of_exp(−ΔH/RT)_per_s": 12.4}}}, "species": [{"species": "Hf(iPr)(OMe)3", "name": "isopropyltrimethoxohafnium", "formula": "C6H16HfO3", "spin": "singlet", "starts_relaxed": {"by the learned potential": 32, "by DFT, until clearly higher": 2}, "in_PBE0-D3(BJ)": {"bonds_to_the_centre": [{"ligand": "iPr", "count": 1, "distances_Å": {"Hf–C": 2.228}, "bond_order": 0.79, "relaxed_force_constant_N_per_m": 183, "ligand's_intrinsic_charge_e": -0.39}, {"ligand": "OMe", "count": 3, "distances_Å": {"Hf–O": 1.912}, "bond_order": 1.0, "relaxed_force_constant_N_per_m": 404, "ligand's_intrinsic_charge_e": -0.37}], "angles_degrees": {"C–Hf–O": [104], "O–Hf–O": [114]}, "centre's_charge_e": {"intrinsic": 1.51, "Bader": 2.54}, "dipole_moment_D": 1.82, "highest_filled_level_eV": -6.23, "orbital_gap_eV": 5.89, "zero_point_energy_kJ_per_mol": 566.2, "entropy_at_298_K_J_per_mol_K": 576, "strongest_harmonic_infrared_bands_[cm⁻¹,km/mol]": [[497, 158], [1224, 1306], [1268, 160], [3007, 350], [3074, 220]], "atoms_Å": "Hf 0.000 0.000 0.000; C 1.851 1.421 2.081; C 0.551 0.622 2.067; C -0.581 1.401 2.732; H 2.135 1.720 3.099; H 1.759 2.344 1.499; H 2.689 0.856 1.664; H 0.711 -0.307 2.634; H -0.323 1.699 3.758; H -0.806 2.322 2.186; H -1.506 0.821 2.786; C -2.757 -1.786 0.261; O -1.596 -1.030 0.223; H -3.513 -1.377 -0.417; H -2.559 -2.822 -0.031; H -3.176 -1.792 1.273; C 2.540 -1.738 -1.173; O 1.506 -1.008 -0.610; H 3.317 -1.938 -0.428; H 2.999 -1.191 -2.004; H 2.180 -2.699 -1.555; C -0.473 2.801 -1.670; O -0.257 1.658 -0.916; H 0.184 2.823 -2.545; H -1.510 2.850 -2.018; H -0.273 3.696 -1.072"}}, {"species": "HfH(OMe)3", "name": "hydridotrimethoxohafnium", "formula": "C3H10HfO3", "spin": "singlet", "starts_relaxed": {"by the learned potential": 32, "by DFT, until clearly higher": 1}, "in_PBE0-D3(BJ)": {"bonds_to_the_centre": [{"ligand": "H", "count": 1, "distances_Å": {"Hf–H": 1.851}, "bond_order": 0.82, "relaxed_force_constant_N_per_m": 164, "ligand's_intrinsic_charge_e": -0.36}, {"ligand": "OMe", "count": 3, "distances_Å": {"Hf–O": 1.904}, "bond_order": 1.02, "relaxed_force_constant_N_per_m": 418, "ligand's_intrinsic_charge_e": -0.36}], "angles_degrees": {"H–Hf–O": [105], "O–Hf–O": [113]}, "centre's_charge_e": {"intrinsic": 1.45, "Bader": 2.54}, "dipole_moment_D": 2.69, "highest_filled_level_eV": -7.58, "orbital_gap_eV": 7.27, "zero_point_energy_kJ_per_mol": 342.3, "entropy_at_298_K_J_per_mol_K": 470, "strongest_harmonic_infrared_bands_[cm⁻¹,km/mol]": [[576, 304], [1221, 1328], [1696, 309], [3013, 320], [3082, 204]], "atoms_Å": "Hf 0.000 0.000 0.000; H -0.645 -1.471 -0.921; C 1.922 -1.091 2.434; O 1.100 -0.710 1.383; H 2.919 -0.651 2.329; H 1.503 -0.771 3.393; H 2.029 -2.180 2.454; C -2.576 1.659 1.191; O -1.543 0.902 0.658; H -2.684 2.606 0.652; H -2.390 1.884 2.247; H -3.521 1.114 1.119; C 1.710 1.853 -2.109; O 0.972 1.016 -1.285; H 2.730 1.973 -1.730; H 1.768 1.435 -3.118; H 1.248 2.843 -2.174"}}, {"species": "propene", "name": "propene", "formula": "C3H6", "smiles": "C=CC", "spin": "singlet"}], "run_times": ["search over shapes, conformers and spins, with the learned potential OrbMol-v2, 3 runs (9 to 26 atoms): 18 to 201 s each on 4 vCPUs (AMD EPYC).", "PBE0-D3(BJ) relaxations and vibrations, in our DFT code (26 atoms): 592 s on 16 vCPUs (AMD EPYC).", "single points in four functionals, with PBE0's charges and bond orders, in our DFT code, 2 runs (26 atoms): 153 to 159 s each on 16 vCPUs (AMD EPYC).", "PBE0-D3(BJ) relaxations and vibrations, in our DFT code (17 atoms): 128 s on 8 vCPUs (AMD EPYC).", "single points in four functionals, with PBE0's charges and bond orders, in our DFT code (17 atoms): 82 s on 8 vCPUs (AMD EPYC).", "PBE0-D3(BJ) relaxations and vibrations, in our DFT code (9 atoms): 12 s on 4 vCPUs (AMD EPYC).", "single points in four functionals, with PBE0's charges and bond orders, in our DFT code (9 atoms): 27 s on 4 vCPUs (AMD EPYC).", "PBE0 single points without and with spin–orbit coupling, in our DFT code, 3 runs (17 to 26 atoms): 7 to 30 s each on 8 vCPUs (AMD EPYC).", "CCSD(T) in a triple-zeta basis, and MP2 in a quadruple-zeta one, in our DFT code, 2 runs (26 atoms): 40 to 46 s each on one H200.", "CCSD(T) in a triple-zeta basis, and MP2 in a quadruple-zeta one, in our DFT code (17 atoms): 307 s on 16 vCPUs (AMD EPYC).", "PBE0 single points without and with spin–orbit coupling, in our DFT code (9 atoms): 4 s on 4 vCPUs (AMD EPYC).", "CCSD(T) in a triple-zeta basis, and MP2 in a quadruple-zeta one, in our DFT code (9 atoms): 7 s on 8 vCPUs (AMD EPYC).", "search for the saddle point, with the learned potential OrbMol-v2 (26 atoms): 833 s on 4 vCPUs (AMD EPYC).", "PBE0-D3(BJ) saddle search and vibrations, in our DFT code (26 atoms): 212 s on 16 vCPUs (AMD EPYC)."]}